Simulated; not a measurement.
{"formula": "Ba3ZnMo2O9", "space_group": "C2", "property": "effective masses", "method": {"name": "r²SCAN+U without spin–orbit coupling or phonons, as the bare bands' conductivity masses, averaged over each edge's carriers at 300 K", "program": "The DFT code and BoltzTraP2 26.3.1"}, "notes": ["A carrier's mass is the harmonic mean over directions.", "The distance to the next band is the least at one k-point, among the states within 0.1 eV of the edge.", "The moments are held in their order, which a real crystal may have lost at 300 K. Another order, even of nearly the same energy, can halve or double a heavy mass.", "Values are capped at 50 mₑ. A heavier mass is only rough, and the interpolation's noise can make it far too light.", "These masses can depend strongly on the U, and with the same U two codes differed by a quarter in one of our tests. Real carriers in such a crystal may hop as small polarons, which are left out.", "The remaining notes are on the crystal's structure and ground state.", "The gap in r²SCAN+U may be too narrow, but a U on Mo or W can also open a gap in a crystal that is really a metal.", "r²SCAN+U can choose the wrong magnetic order, or give one to a crystal that really has none.", "A U can give moments to a compound with one d electron that really has none, as it does the metal SrVO₃, and VO₂, whose ions really pair.", "With a U, an order of the d orbitals can distort a crystal far more than it really does."], "caution": "Some of these results are doubtful; see the notes after them.", "values": {"electron_mass_mₑ": 2.1, "electron_masses_by_direction_mₑ": {"along b": 0.78, "at 27° from the normal to the ab plane": 8.5, "at 8° from [10−1]": "over 50"}, "electron_density_of_states_mass_mₑ": 4.6, "effective_density_of_conduction_states_at_300_K_per_cm3": 2.5e+20, "distance_to_the_next_conduction_band_of_its_spin_eV": 0.44, "hole_mass_mₑ": 4.3, "hole_masses_by_direction_mₑ": {"along b": 2.7, "at 7° from c": 5.0, "at 7° from the normal to the bc plane": 7.5}, "hole_density_of_states_mass_mₑ": 3.3, "effective_density_of_valence_states_at_300_K_per_cm3": 1.5e+20, "distance_to_the_next_valence_band_of_its_spin_eV": 0.08}, "structure": {"cell": {"a": 10.031, "b": 5.724, "c": 7.063, "beta": 90.77}, "sites": [["Ba", "2a", 0, 0, 0], ["Ba", "4c", 0.1664, 0.505, 0.3381], ["Zn", "2b", 0, 0.9985, 0.5], ["Mo", "4c", 0.166, 0.5052, 0.8264], ["O", "2a", 0, 0.5015, 0], ["O", "4c", 0.0867, 0.7478, 0.6749], ["O", "4c", 0.0886, 0.2651, 0.6827], ["O", "4c", 0.1722, 0.0092, 0.3275], ["O", "4c", 0.2469, 0.7272, 0.0016]], "relaxed_in": "r²SCAN+U (U = 2.7 eV on Mo)", "starting_structure": "a calculated one from the Alexandria database"}, "ground_state": {"method": "r²SCAN+U", "program": "dft", "energy_above_hull_meV_per_atom": 14, "magnetic_order": "antiferromagnetic"}, "notes_on_the_results": {"notes": ["Electrons: 0.78 mₑ along b, 8.52 at 27° from the normal to the ab plane and 63 at 8° from [10−1], with a harmonic mean of 2.12. Their density-of-states mass, with all bands and valleys, is 4.60 mₑ. At the edge's own wavevector, the next band of its spin lies 0.57 eV higher. Among the states within 0.1 eV of the edge, that vertical distance falls to about 0.44 eV.", "The magnetic cell is twice as large as the crystal's primitive cell. That folds the bands, so the next band can be the same one, brought from another wavevector.", "The remaining notes are on the crystal's structure and ground state.", "The crystal's relaxation began in space group P-3m1 with 15 atoms in the primitive cell, and didn't keep that symmetry."], "on_the_method": {"known_error": "We have no test on magnets or on bands as narrow as its holes', whose masses depend strongly on the functional and the U, and whose real carriers often hop as small polarons."}}, "run_times": {"this_property": ["r²SCAN+U single point with band energies, 6 runs (30 atoms, 120 k-points, spin-polarised): from 32 s (bands at 1 k-point) to 4.5 min (bands at 320 k-points) on 16 vCPUs (AMD EPYC), summing to 16 min.", "BoltzTraP2, band interpolation and Boltzmann transport (30 atoms, 6 bands, 501 irreducible k-points): 4 s on 4 vCPUs (AMD EPYC).", "Together these used 4.2 vCPU-hours."]}}